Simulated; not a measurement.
{"formula": "Na2Cu2SnS4", "space_group": "C2/m", "property": "optical response and colour of a metal", "method": {"name": "r²SCAN", "program": "dft", "known_error": "In our tests on 21 metals, its reflectance near 633 nm missed the measured one by 4 percentage points in the median, but by 19 to 28 in copper, TiN and AuAl₂, and in an earlier test by 38 in VN."}, "notes": ["The spectrum is that of independent particles, without local fields or spin–orbit coupling. The free electrons' damping isn't calculated, but taken as 0.1 eV. The transitions between bands are smeared by 0.1 eV, and their lifetimes, which would smooth peaks and dips, are left out.", "A reflectance is a flat surface's at normal incidence, and the colour is that of its mirror reflection in daylight. They and ε are means over polarisations. The film is free-standing and has that mean ε, and the sunlight is AM1.5G. The sphere is far smaller than the wavelength, and a value for a range is a mean over photon energy. The dip is the lowest clear local minimum from 390 to 750 nm, and its place is only rough.", "r²SCAN puts the filled d bands of Cu too high, so any transitions from them begin too low, in a true metal by some tenths of an eV.", "The remaining notes are on the crystal's structure and ground state.", "r²SCAN puts Cu's and Ag's filled d levels too high, so such a compound's gap is typically 0.6 to 1.1 eV too narrow, and can close."], "caution": "Some of these results are doubtful; see the notes after them.", "values": {"unscreened_plasma_energy_of_free_electrons_eV": null, "polarisation_of_plasmon_and_onset": "none, as they are those of the mean ε", "lowest_plasmon_eV": null, "interband_onset_eV": 0.57, "reflectance_percent": {"450 nm": 17, "550 nm": 25, "633 nm": 33, "650 nm": 33}, "permittivity_at_633_nm": {"ε1": 3.2, "ε2": 5.3}, "dip_in_reflectance": {"wavelength_nm": 480, "reflectance_percent": 16}, "interband_ε2": {"0.5 eV": 0.58, "0.75 eV": 1.7, "1 eV": 1.7, "1.25 eV": 4.4, "1.5 eV": 7.4, "2 eV": 4.7, "3 eV": 1.5, "5 eV": 6.9}, "colour_CIELAB": {"L*": 58, "a*": 9, "b*": 16, "C*": 18}, "sunlight_absorbed_by_an_opaque_piece_percent": 73, "daylight_through_a_10_nm_film_percent": 70, "width_of_hyperbolic_range_eV": 0.0, "absorption_of_a_small_sphere_in_water_um2_per_um3": {"400 to 700 nm": 9.8, "700 to 1350 nm": 2.4}, "mean_interband_ε2_from_800_to_2500_nm": 3.1}, "structure": {"cell": {"a": 14.236, "b": 3.776, "c": 7.231, "beta": 116.93}, "sites": [["Na", "4i", 0.143, 0, 0.548], ["Cu", "4i", 0.3105, 0, 0.0296], ["Sn", "2a", 0, 0, 0], ["S", "4i", 0.2033, 0, 0.1915], ["S", "4i", 0.4893, 0, 0.2432]], "relaxed_in": "r²SCAN", "starting_structure": "a calculated one from the Alexandria database"}, "ground_state": {"method": "r²SCAN", "program": "dft", "energy_above_hull_meV_per_atom": 40, "magnetic_order": "none"}, "notes_on_the_results": {"notes": ["In this method it is a semimetal, whose few free carriers depend on how the Fermi level is smeared. Their plasma energy comes out about 0.4 eV (0.4 at 23° from a, 0.4 along b and 0.3 at 50° from c), which is too rough to count as a value, and the plasmon gets none either.", "Up to 8 eV, the mean ε₂ of the transitions between bands has local peaks of 8.4 at 1.6 eV and 8.9 at 6.1 eV. It first reaches 1 at 0.57 eV.", "At 633 nm, by axis, ε is −5.0 + 11i at 4° from a, 6.2 + 1.1i nearly perpendicular to the ab plane and 8.5 + 3.6i along b. Depending on the polarisation, the reflectance runs from 19 to 55%, a contrast of 37 points by the unrounded values.", "Between 0.5 and 5 eV, a small sphere of it in water absorbs with its most prominent peak at 2.18 eV, where its cross-section for each volume is 19 μm² per μm³ and ε is −1.6 + 4.4i for the polarisation that absorbs most. By 5 eV that cross-section has risen further, to 27. The sphere's plasmon needs ε₁ near −3.5 and a small ε₂.", "From 6.86 eV to 8 eV, the highest that is looked at, ε₁ is negative for one polarisation and positive for another, and that is the widest of several such stretches. But to count as hyperbolic it has to be larger in size than ε₂ in both, and no such range is 0.05 eV wide. Within that stretch it comes nearest at 7.08 eV, where ε is −1.1 + 6.6i along b and 1.4 + 8.4i at 8° from c."]}, "run_times": {"this_property": ["r²SCAN single point with independent-particle optics (9 atoms, 384 k-points, 99 bands, k·p interpolation between the k-points): 2.9 min on 4 vCPUs (Intel Xeon)."]}}